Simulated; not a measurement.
{"formula": "BaBi2O4", "space_group": "C2/m", "property": "lattice thermal conductivity", "of": {"temperature_K": 600}, "method": {"name": "the phonons' Boltzmann equation with three-phonon, four-phonon and isotope scattering, and wave-like tunnelling between branches, on forces from r²SCAN+rVV10", "program": "The DFT code, phono3py 4.13 and FourPhonon 1.3, with our own scripts for the force constants", "known_error": "In our tests near 300 K, some in PBEsol, crystals that were too anharmonic for this method or had imaginary modes came out at 0.3 to 4 times the measured value."}, "notes": ["The crystal is taken as perfectly ordered, and any mixing of its elements on one kind of site, as in a solid solution, would usually lower the conductivity, and greatly if their masses differ widely.", "An element's sites are numbered in the order in which the structure lists them.", "Wavevectors q are in the reciprocal axes of the conventional cell.", "The vibrations are calculated without spin–orbit coupling, which can shift them with such heavy atoms.", "The remaining notes are on the crystal's structure and ground state.", "Without spin–orbit coupling, a wide gap in r²SCAN+rVV10 of an oxide of Bi is typically within about 10% of the measured edge of absorption.", "With spin–orbit coupling a gap in r²SCAN+rVV10 is usually too narrow, so it needn't be nearer the real one than the gap without."], "caution": "Some of these results are doubtful; see the notes after them.", "structure": {"cell": {"a": 19.614, "b": 4.425, "c": 6.076, "beta": 91.65}, "sites": [["Ba", "4i", 0.232, 0, 0.2672], ["Bi", "4i", 0.0993, 0, 0.8142], ["Bi", "4i", 0.4296, 0, 0.736], ["O", "4i", 0.0843, 0, 0.165], ["O", "4i", 0.2022, 0, 0.8403], ["O", "4i", 0.3367, 0, 0.5785], ["O", "4i", 0.4033, 0, 0.0739]], "relaxed_in": "r²SCAN+rVV10", "starting_structure": "a calculated one, made by putting other elements into a structure from the Materials Project or the Crystallography Open Database and relaxing it with the learned potential PET-OMat"}, "values": {"conductivity_W_per_m_K": null}, "ground_state": {"method": "r²SCAN+rVV10", "program": "dft", "energy_above_hull_meV_per_atom": 0, "magnetic_order": "none"}, "notes_on_the_results": {"notes": ["The conductivity isn't settled, since at 600 K the calculated widths of its phonons are on average 8.4% of their frequencies, and we trust this perturbation theory only up to 8%. The fitted force constants give no imaginary phonon.", "Much of the heat would pass by tunnelling between modes, which this method overestimates in a crystal of weakly bound layers, chains or molecules. The solution itself came to 1.41 W/(m K), as a mean over directions. That and the figures below may be far off, and count as no values. In our tests, crystals that were too anharmonic mostly came out at 0.4 to 0.9 times their measured conductivities, but CuI at 4 times. The force constants were fitted to the forces in 100 randomly displaced supercells, with Born charges found by perturbation theory with r²SCAN.", "By direction, the solution came to 0.63 W/(m K) along a, 2.78 along b and 0.83 along c. The lowest isn't settled, since much of it is tunnelling between modes, which this method overestimates across weakly bound layers or chains.", "The heat capacity is 2.10 MJ/(m³ K). In displacements as large as classical thermal motion's, the cubic forces are 24% of the harmonic ones. The strongest bonds set that figure, which says little of a loosely held atom. Over all the modes, most of which carry little heat, the phonons' widths are on average 8.4% of their frequencies. Four-phonon collisions make 15% of the scattering of those that carry the heat.", "Half of the heat is carried by phonons below 43 cm⁻¹, and nine tenths below 375, in a spectrum that reaches 672. Half is carried by free paths of over 4.2 nm, in modes that hold 3.1% of the heat capacity. Half is carried by phonons that are faster than 1.7 km/s, and half by those that live longer than 2.8 ps. These medians follow whichever modes still carry the heat, so more scattering can raise them.", "By frequency, in steps of 50 cm⁻¹ from zero, the shares of the heat are 54, 17, 5, 1, 2, 5, 4, 4, 3 and 2%, with 4% above 500. By branch, counted from the lowest at each wavevector, the first 6 carry 19, 20, 16, 4, 2 and 2%, and the other 36 together 37%.", "These are the 8 modes with the largest shares of the heat on this mesh of 594 wavevectors, each with its number of equivalent wavevectors, its frequency, speed and lifetime, and their joint share: branch 2 at q = (0, 0, 1/9), ×2, 10 cm⁻¹, 1.6 km/s, 80 ps, 2.0%; branch 2 at q = (0, 1/11, 0), ×2, 13 cm⁻¹, 1.9 km/s, 46 ps, 2.0%; branch 1 at q = (1/3, 1/11, 0), ×4, 14 cm⁻¹, 1.8 km/s, 26 ps, 1.5%; branch 1 at q = (0, 1/11, 0), ×2, 9 cm⁻¹, 2.0 km/s, 30 ps, 1.4%; branch 3 at q = (0, 0, 1/9), ×2, 13 cm⁻¹, 2.4 km/s, 24 ps, 1.4%; branch 3 at q = (1/3, 0, 0), ×2, 14 cm⁻¹, 2.4 km/s, 25 ps, 1.3%; branch 2 at q = (1/3, 0, 0), ×2, 9 cm⁻¹, 1.6 km/s, 51 ps, 1.1%; branch 3 at q = (1/3, 1/11, 0), ×4, 27 cm⁻¹, 3.2 km/s, 5.8 ps, 1.1%. The modes nearest Γ also stand for the longer waves that the mesh misses, so their shares, and those of the lowest frequencies, depend on the mesh.", "It would be 15% higher without four-phonon scattering, the same with one isotope of each element, and 3% lower by relaxation times, which treat every collision as resisting the flow. Tunnelling between modes gives 30% of it, or 0.42 W/(m K), which is left out of the shares of the heat above. Our own correction for the longest sound waves, which phono3py's mesh samples poorly, gives 6% of the conductivity. In grains of 100 nm, whose walls scatter every phonon, it is 1.29 W/(m K), or 91% as much. Of the heat in those grains, tunnelling aside, half is carried below 52 cm⁻¹ and nine tenths below 403, and the lowest three branches carry 48%. Tunnelling isn't calculated again for the mean values without four-phonon scattering, with one isotope of each element and in grains, but is held at 0.42 W/(m K).", "By the fitted force constants, the lowest optical mode at Γ is 38 cm⁻¹, with 87% of its kinetic energy on Bi (48% on Bi1 and 39% on Bi2); and the lowest mode of the waves that double the cell, at the zone-boundary point q = (1, 0, 0), is 13 cm⁻¹, moving the atoms mostly along b, with 65% of its kinetic energy on Bi (34% on Bi2 and 31% on Bi1), 24% on Ba and 11% on O. Under 40 cm⁻¹ the fit can be off by tens of cm⁻¹, and can hide a weak instability.", "At 600 K its phonons are strongly damped. Heat then also shifts their frequencies, which is left out, and can change the value by a third or more.", "A separate calculation of its harmonic spectrum, by frozen waves, found no imaginary mode at its own wavevectors.", "The remaining notes are on the crystal's structure and ground state.", "The crystal's relaxation moved far from the starting structure."]}, "run_times": {"this_property": ["Drawing of randomly displaced supercells: 2 s on 4 vCPUs (AMD EPYC).", "r²SCAN+rVV10 single point, 100 runs: from 7 s (56 atoms, 4 k-points) to 25 s (70 atoms, 4 k-points) on 16 vCPUs, summing to 19 min.", "r²SCAN+rVV10 single point, 4 runs (2 k-points): from 14 s (42 atoms) to 16 s (56 atoms) on 4 vCPUs (AMD EPYC), summing to 60 s.", "r²SCAN DFPT permittivity and Born charges with their ground state (14 atoms, 36 k-points, further k-points of its own for the field's response): 69 s on 4 vCPUs (Intel Xeon Platinum 8259CL).", "phono3py and FourPhonon, phonon Boltzmann transport with three-phonon scattering and randomly sampled four-phonon processes, after a fit of force constants to given forces (14 atoms, 594 three-phonon q-points): 5.8 min on 16 vCPUs (AMD EPYC).", "Together these used 6.8 vCPU-hours."]}}